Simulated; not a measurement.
{"formula": "Mn2PdTe4", "space_group": "C2/m", "property": "electric field gradients and quadrupole couplings", "method": {"name": "r²SCAN", "program": "our DFT code", "known_error": "In our tests on 74 crystals, none a known magnet or with a U, 83 quadrupole couplings lay typically 10% from the measured ones, but small ones can be far off, and in four salts with nearly degenerate d orbitals Fe's Mössbauer splittings were mostly 1.6 to 3 times too large."}, "notes": ["The gradients are for atoms at rest. Vzz is the tensor's principal value of largest size. A coupling is the size of eQVzz/h, for the isotope's tabulated quadrupole moment Q (Stone, IAEA, INDC(NDS)-0833, 2021). A site's number counts its element's sites in the structure's order.", "Spin–orbit coupling is left out, which can move the gradients at and beside Te. In our tests it moved some heavy elements' by next to nothing, and Bi's in Bi₂Se₃ by over half.", "The gradient at Pd is what is left of large parts that cancel. In our repeats of gradients over 0.3 × 10²¹ V/m² that passed our other checks, our DFT code's and VASP's sizes differed by over a quarter at 3 of 36 sites of Pd and 12 of 55 of Pt.", "The gradients are those of the magnetic state, whose order, uneven filling of the orbitals or slight distortion can give a site a gradient or an asymmetry that the structure's symmetry forbids. Where it makes a site's atoms differ, the largest is given. An NQR line leaves out the hyperfine field of that order, which would split it.", "The remaining notes are on the crystal's structure and ground state.", "r²SCAN can give a metal moments that are too large, or that the real one lacks, and can choose the wrong order."], "caution": "Some of these results are doubtful; see the notes after them.", "structure": {"cell": {"a": 13.887, "b": 4.09, "c": 6.923, "beta": 118.92}, "sites": [["Mn", "4i", 0.2563, 0, 0.2858], ["Pd", "2a", 0, 0, 0], ["Te", "4i", 0.1128, 0, 0.4495], ["Te", "4i", 0.3634, 0, 0.0231]], "relaxed_in": "r²SCAN", "starting_structure": "a calculated one from the Alexandria database"}, "values": {"sites": {"Mn": {"Vzz_1e21_V_per_m2": 0.31, "asymmetry": 0.69, "Vzz_axis": "at 74° to its shortest bond (to Te)", "isotope": "55Mn", "quadrupole_coupling_size_MHz": 2.45, "highest_NQR_line_MHz": 0.683}, "Pd": {"Vzz_1e21_V_per_m2": -0.74, "asymmetry": 0.35, "isotope": "105Pd", "quadrupole_coupling_size_MHz": 11.9, "highest_NQR_line_MHz": 3.48}, "Te1": {"Vzz_1e21_V_per_m2": 18.4, "asymmetry": 0.33}, "Te2": {"Vzz_1e21_V_per_m2": -21.7, "asymmetry": 0.25}}}, "ground_state": {"method": "r²SCAN", "program": "our DFT code", "energy_above_hull_meV_per_atom": 71, "magnetic_order": "antiferromagnetic"}, "notes_on_the_results": {"notes": ["At Mn, a coarser mesh of k-points changes the gradient by 5%.", "By Löwdin's projections, Mn's d orbitals hold 5.49 electrons, and dxy + dx²−y² − (dxz + dyz)/2 − dz² is +0.01, with z along the axis of Vzz. These counts move charge from anions to cations, so they compare only between sites with like neighbours, and to about 0.03 electron. A positive imbalance makes Vzz more positive, but uneven p orbitals, which aren't counted, often outweigh it.", "At Pd, Te1 and Te2, a coarser mesh of k-points may change the gradient by up to a quarter, or by 0.04 × 10²¹ V/m² where it is small."]}, "run_times": {"this_property": ["Our DFT code, r²SCAN single point with electric field gradients, 2 runs (14 atoms, spin-polarised): 37 s (288 k-points) and 73 s (625 k-points) on 16 vCPUs (AMD EPYC).", "Our DFT code, r²SCAN single point (14 atoms, 288 k-points, spin-polarised): 60 s on 16 vCPUs (AMD EPYC).", "Together these used 45 vCPU-minutes."]}}